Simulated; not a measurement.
{"formula": "C19H17NO3", "space_group": "P-1", "property": "orbital make-up of the electronic states", "method": {"name": "r²SCAN+rVV10, with Löwdin's projections of the states", "program": "our DFT code", "known_error": "In our tests on 61 crystals, our DFT code and VASP agreed within 0.05 eV on a centre and 1 point on a share nine times in ten, but another choice of orbitals often changes a share by 10 to 60% of itself, and typically moves a centre by 0.1 eV, or by 0.3 for an early metal's d and 0.7 for a metal's p."}, "notes": ["Our DFT code projects the states on free atoms' orbitals, made orthogonal by Löwdin's method, and our own script averages over energy, so counts and shares are approximate.", "A shell's centre is the mean energy of the middle 80% of its filled states, over all its element's atoms, and its marks are the means around their 10% and 90% points. Its count includes its share of the bonds, so a formally empty shell has one too.", "Energies are from the valence-band top, and states are counted down to −12 eV. A shell may have gaps between its marks, so its centre is a mean and needn't be a level. Weight in a distant band can pull a mark far out, and the centre too.", "The shares of the highest filled and the lowest empty state are means over any states that are degenerate with them. Those within 0.3 eV can differ, since a flatter band nearby can outweigh that state.", "The rest of the states lies in shells that aren't named, such as most elements' outer s, or in no orbital, as between the atoms.", "The remaining notes are on the crystal's structure and ground state.", "In a crystal of molecules, the gap in r²SCAN+rVV10 was typically 35 to 45% narrower than by G₀W₀ in our tests."], "caution": "Some of these results are doubtful; see the notes after them.", "values": {"filled_shells": {"C 2p": {"electrons_per_atom": 2.7, "centre_eV": -5.41, "lower_mark_eV": -9.7, "upper_mark_eV": -1.8}, "H 1s": {"electrons_per_atom": 0.7, "centre_eV": -6.16, "lower_mark_eV": -10.3, "upper_mark_eV": -3.4}, "O 2p": {"electrons_per_atom": 4.5, "centre_eV": -4.55, "lower_mark_eV": -8.5, "upper_mark_eV": -1.6}, "N 2p": {"electrons_per_atom": 3.7, "centre_eV": -6.0, "lower_mark_eV": -10.4, "upper_mark_eV": -1.6}}, "shares_within_0.3_eV_of_the_valence_band_top_percent": {"C 2p": 96, "O 2p": 2, "the rest": 1}, "shares_within_0.3_eV_of_the_conduction_band_bottom_percent": {"C 2p": 95, "O 2p": 1, "the rest": 3}, "shares_of_the_highest_filled_state_percent": {"C 2p": 96, "O 2p": 2, "N 2p": 1, "the rest": 1}, "shares_of_the_lowest_empty_state_percent": {"C 2p": 95, "O 2p": 1, "the rest": 3}}, "structure": {"cell": {"a": 8.971, "b": 8.583, "c": 10.387, "alpha": 109.26, "beta": 92.33, "gamma": 102.87}, "sites": [["C", "2i", 0.0192, 0.2368, 0.0695], ["C", "2i", 0.0252, 0.6874, 0.2635], ["C", "2i", 0.0372, 0.2712, 0.8437], ["C", "2i", 0.0463, 0.7259, 0.0403], ["C", "2i", 0.0685, 0.3181, 0.6211], ["C", "2i", 0.1081, 0.1726, 0.3886], ["C", "2i", 0.1571, 0.1942, 0.0644], ["C", "2i", 0.1684, 0.6467, 0.2605], ["C", "2i", 0.1796, 0.2237, 0.8413], ["C", "2i", 0.1885, 0.6855, 0.0378], ["C", "2i", 0.2339, 0.6008, 0.3654], ["C", "2i", 0.2366, 0.186, 0.9484], ["C", "2i", 0.25, 0.1153, 0.4193], ["C", "2i", 0.2519, 0.6472, 0.1449], ["C", "2i", 0.3728, 0.5597, 0.3572], ["C", "2i", 0.397, 0.6064, 0.1422], ["C", "2i", 0.3937, 0.8482, 0.7305], ["C", "2i", 0.4568, 0.5637, 0.2453], ["C", "2i", 0.4924, 0.0804, 0.3505], ["H", "2i", 0.0405, 0.0753, 0.2954], ["H", "2i", 0.0443, 0.7568, 0.8428], ["H", "2i", 0.0837, 0.899, 0.51], ["H", "2i", 0.1458, 0.2909, 0.3677], ["H", "2i", 0.1729, 0.598, 0.4531], ["H", "2i", 0.2081, 0.1662, 0.1477], ["H", "2i", 0.2427, 0.2175, 0.7536], ["H", "2i", 0.2497, 0.6804, 0.9488], ["H", "2i", 0.29, 0.8936, 0.7247], ["H", "2i", 0.3452, 0.1501, 0.9454], ["H", "2i", 0.3606, 0.7092, 0.6898], ["H", "2i", 0.4191, 0.5236, 0.4381], ["H", "2i", 0.4406, 0.8905, 0.8387], ["H", "2i", 0.4319, 0.4664, 0.7569], ["H", "2i", 0.4591, 0.6095, 0.0553], ["H", "2i", 0.4579, 0.9413, 0.3117], ["H", "2i", 0.4642, 0.8761, 0.541], ["O", "2i", 0.1897, 0.4275, 0.6377], ["O", "2i", 0.2645, 0.0508, 0.5056], ["O", "2i", 0.3547, 0.1412, 0.3374], ["N", "2i", 0.0143, 0.1929, 0.4989]], "relaxed_in": "r²SCAN+rVV10", "starting_structure": "a measured one from the Crystallography Open Database"}, "ground_state": {"method": "r²SCAN+rVV10", "program": "our DFT code", "energy_above_hull_meV_per_atom": 164, "magnetic_order": "none"}, "notes_on_the_results": {"notes": ["What a shell has below the lowest energy that is counted, as in the 2s bands of N, O and F, is left out, so its count can be short. That limit may run through a band here, so the marks and centres of H 1s and N 2p may depend on it.", "The remaining notes are on the crystal's structure and ground state.", "Its volume ends 5% smaller and its cell's b ends 7% shorter than in the measured structure from which it began. The calculation leaves out thermal and zero-point expansion."]}, "run_times": {"this_property": ["Our DFT code, r²SCAN+rVV10 single point with density of states (80 atoms, 36 k-points, 294-point k-mesh for the density of states): 4.0 min on 16 vCPUs (AMD EPYC)."]}}